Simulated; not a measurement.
{"series": "Core levels after adsorption of aniline on the metals, nitrides and oxides that meet in selective deposition", "what_changes": "the surface", "about": "These values are gathered from the members' own records, and the series may have further members that aren't given here. A pair of members is compared in the methods that have both. The methods disagree on it if two put it in opposite orders, each by more than any stated margin, and it's otherwise too close to tell if one is within that margin. Signs are counted likewise. A percentage is null where the mean size is within the margin. Agreement between methods doesn't show that they're right.", "quantities": [{"quantity": "N 1s binding energy from the Fermi level, in eV", "methods_and_checks": ["Plane-wave PAW DFT in VASP 6.6.1, as the difference of total energies with and without a core hole, corrected on a surface for the hole's periodic images. Each functional takes the same structure, which r²SCAN+rVV10 in our DFT code relaxed, mostly from a learned potential's proposal. Each element's binding energies are tied to one measured line, so the functionals' agreement on their size shows little, and it's their changes between members that test them. The runs have a frozen core, and on our test molecules r²SCAN's 2p shifts of Al, Si, P and S were on average 6 to 7% larger than all-electron PySCF's, by up to 0.6 eV, and some metals' were off by as large a share or more. A small shift whose initial- and final-state parts nearly cancel can be off by a larger one. A member with unlike atoms of an element gives the sort that its note names. Unless the quantity names an element, that atom can be of another element from one member to the next, as the one that binds comes first. Outside metals each face has its own zero, its vacuum level, so a change of binding energy between faces includes that of their potentials, and spectra wouldn't show it as it stands. Members can differ in their site and coverage, and their own records have the known errors."], "members": [{"member": "bare Cu(111)", "note": "1s of N in aniline, bonded to 2 H and C, and to Cu of the surface; its sort is unchecked against measurements", "r²SCAN": 400.25, "RPBE": 400.2, "PBEsol": 400.17}, {"member": "bare Co(0001)", "note": "1s of N in aniline, bonded to 2 H and C, and to Co of the surface; its sort is unchecked against measurements", "r²SCAN": 400.42, "RPBE": 400.37, "PBEsol": 400.38}, {"member": "bare Ru(0001)", "note": "1s of N in aniline, bonded to 2 H and C, and to Ru of the surface; its sort is unchecked against measurements", "r²SCAN": 400.55, "RPBE": 400.5, "PBEsol": 400.53}, {"member": "Ru(0001), with a quarter layer of O in hcp hollows (2×2)", "note": "1s of N in aniline, bonded to 2 H and C, and to Ru of the surface; its sort is unchecked against measurements", "r²SCAN": 399.94, "RPBE": 399.96, "PBEsol": 399.94}, {"member": "bare Mo(110)", "note": "1s of N in aniline, bonded to 2 H and C, and to Mo of the surface; its sort is unchecked against measurements", "r²SCAN": 400.53, "RPBE": 400.48, "PBEsol": 400.52}, {"member": "Mo(110), with half a layer of O in threefold hollows (2×1)", "note": "1s of N in aniline, bonded to 2 H and C, and to Mo of the surface; its sort is unchecked against measurements", "r²SCAN": 400.21, "RPBE": 400.2, "PBEsol": 400.18}, {"member": "bare W(110)", "note": "1s of N in aniline, bonded to 2 H and C, and to W of the surface; its sort is unchecked against measurements", "r²SCAN": 400.54, "RPBE": 400.51, "PBEsol": 400.55}, {"member": "bare TiN(100)", "note": "1s of N in aniline, bonded to 2 H and C, and to Ti of the surface; its sort is unchecked against measurements", "r²SCAN": 401.25, "RPBE": 401.1, "PBEsol": 401.12}], "agreement": {"margin": 0.1, "all methods": {"on_each_member's_sign": {"agree": 8, "disagree": 0}, "on_each_pair's_order": {"agree": 24, "disagree": 0, "too_close_to_tell": 4}}, "RPBE against r²SCAN": {"on_each_member's_sign": {"agree": 8, "disagree": 0}, "on_each_pair's_order": {"agree": 24, "disagree": 0, "too_close_to_tell": 4}, "mean_difference": -0.0463, "mean_absolute_difference_as_percent_of_the_mean_size": 0.0, "mean_absolute_difference_in_changes_between_members_as_percent_of_their_mean_size": 12.2}, "PBEsol against r²SCAN": {"on_each_member's_sign": {"agree": 8, "disagree": 0}, "on_each_pair's_order": {"agree": 24, "disagree": 0, "too_close_to_tell": 4}, "mean_difference": -0.0375, "mean_absolute_difference_as_percent_of_the_mean_size": 0.0, "mean_absolute_difference_in_changes_between_members_as_percent_of_their_mean_size": 12.5}}}, {"quantity": "shift from free aniline's N bonded to 2 H and C, in eV", "methods_and_checks": ["Plane-wave PAW DFT in VASP 6.6.1, as the difference of total energies with and without a core hole, corrected on a surface for the hole's periodic images. Each functional takes the same structure, which r²SCAN+rVV10 in our DFT code relaxed, mostly from a learned potential's proposal. Each element's binding energies are tied to one measured line, so the functionals' agreement on their size shows little, and it's their changes between members that test them. The runs have a frozen core, and on our test molecules r²SCAN's 2p shifts of Al, Si, P and S were on average 6 to 7% larger than all-electron PySCF's, by up to 0.6 eV, and some metals' were off by as large a share or more. A small shift whose initial- and final-state parts nearly cancel can be off by a larger one. A member with unlike atoms of an element gives the sort that its note names. Unless the quantity names an element, that atom can be of another element from one member to the next, as the one that binds comes first. Outside metals each face has its own zero, its vacuum level, so a change of binding energy between faces includes that of their potentials, and spectra wouldn't show it as it stands. Members can differ in their site and coverage, and their own records have the known errors."], "members": [{"member": "bare Cu(111)", "note": "1s of N in aniline, bonded to 2 H and C, and to Cu of the surface; counted from free aniline's N bonded to 2 H and C; its sort is unchecked against measurements", "r²SCAN": -0.18, "RPBE": -0.39, "PBEsol": -0.21}, {"member": "bare Co(0001)", "note": "1s of N in aniline, bonded to 2 H and C, and to Co of the surface; counted from free aniline's N bonded to 2 H and C; its sort is unchecked against measurements", "r²SCAN": 0.15, "RPBE": -0.05, "PBEsol": 0.18}, {"member": "bare Ru(0001)", "note": "1s of N in aniline, bonded to 2 H and C, and to Ru of the surface; counted from free aniline's N bonded to 2 H and C; its sort is unchecked against measurements", "r²SCAN": 0.32, "RPBE": 0.17, "PBEsol": 0.39}, {"member": "Ru(0001), with a quarter layer of O in hcp hollows (2×2)", "note": "1s of N in aniline, bonded to 2 H and C, and to Ru of the surface; counted from free aniline's N bonded to 2 H and C; its sort is unchecked against measurements", "r²SCAN": -0.13, "RPBE": -0.22, "PBEsol": -0.07}, {"member": "bare Mo(110)", "note": "1s of N in aniline, bonded to 2 H and C, and to Mo of the surface; counted from free aniline's N bonded to 2 H and C; its sort is unchecked against measurements", "r²SCAN": -0.12, "RPBE": -0.27, "PBEsol": -0.05}, {"member": "Mo(110), with half a layer of O in threefold hollows (2×1)", "note": "1s of N in aniline, bonded to 2 H and C, and to Mo of the surface; counted from free aniline's N bonded to 2 H and C; its sort is unchecked against measurements", "r²SCAN": 0.02, "RPBE": -0.1, "PBEsol": 0.02}, {"member": "bare W(110)", "note": "1s of N in aniline, bonded to 2 H and C, and to W of the surface; counted from free aniline's N bonded to 2 H and C; its sort is unchecked against measurements", "r²SCAN": 0.17, "RPBE": 0.0, "PBEsol": 0.16}, {"member": "bare TiN(100)", "note": "1s of N in aniline, bonded to 2 H and C, and to Ti of the surface; counted from free aniline's N bonded to 2 H and C; its sort is unchecked against measurements", "r²SCAN": -1.32, "RPBE": -1.48, "PBEsol": -1.28}, {"member": "hydroxylated α-Al₂O₃(0001), with 15.3 bridging OH per nm²", "note": "1s of N in aniline (which has no bond to the surface), bonded to 2 H and C; counted from free aniline's N bonded to 2 H and C", "r²SCAN": -0.51, "HSE06": -0.51, "PBEsol": -0.53}, {"member": "hydroxylated monoclinic HfO₂(-111), with 2.3 terminal OH and 2.3 bridging OH per nm²", "note": "1s of N in aniline, bonded to 2 H and C, and to Hf of the surface; counted from free aniline's N bonded to 2 H and C; its sort is unchecked against measurements", "r²SCAN": -0.45, "HSE06": -0.4, "PBEsol": -0.52}, {"member": "amorphous SiO₂ with 4.1 OH per nm²", "note": "1s of N in aniline (which has no bond to the surface), bonded to 2 H and C; counted from free aniline's N bonded to 2 H and C; its sort is unchecked against measurements", "r²SCAN": 0.02, "HSE06": 0.02, "PBEsol": -0.03}, {"member": "α-cristobalite SiO₂(101) with 4.9 single silanols per nm²", "note": "1s of N in aniline (which has no bond to the surface), bonded to 2 H and C; counted from free aniline's N bonded to 2 H and C; its sort is unchecked against measurements", "r²SCAN": 0.01, "HSE06": 0.02, "PBEsol": -0.01}, {"member": "amorphous SiO₂ with 4.1 Si–CH₃ per nm²", "note": "1s of N in aniline (which has no bond to the surface), bonded to 2 H and C; counted from free aniline's N bonded to 2 H and C; its sort is unchecked against measurements", "r²SCAN": -1.64, "HSE06": -1.65, "PBEsol": -1.71}, {"member": "α-cristobalite SiO₂(101) with 2.4 OSiMe₃ and 2.4 OH per nm²", "note": "1s of N in aniline (which has no bond to the surface), bonded to 2 H and C; counted from free aniline's N bonded to 2 H and C; its sort is unchecked against measurements", "r²SCAN": -1.35, "HSE06": -1.33, "PBEsol": -1.39}], "agreement": {"margin": 0.1, "all methods": {"on_each_member's_sign": {"agree": 7, "disagree": 0, "too_close_to_tell": 7}, "on_each_pair's_order": {"agree": 74, "disagree": 0, "too_close_to_tell": 17}}, "PBEsol against r²SCAN": {"on_each_member's_sign": {"agree": 9, "disagree": 0, "too_close_to_tell": 5}, "on_each_pair's_order": {"agree": 76, "disagree": 0, "too_close_to_tell": 15}, "mean_difference": -0.00286, "mean_absolute_difference_as_percent_of_the_mean_size": 9.1, "mean_absolute_difference_in_changes_between_members_as_percent_of_their_mean_size": 8.5}, "RPBE against r²SCAN": {"on_each_member's_sign": {"agree": 5, "disagree": 0, "too_close_to_tell": 3}, "on_each_pair's_order": {"agree": 22, "disagree": 0, "too_close_to_tell": 6}, "mean_difference": -0.156, "mean_absolute_difference_as_percent_of_the_mean_size": 51.9, "mean_absolute_difference_in_changes_between_members_as_percent_of_their_mean_size": 9.2}, "HSE06 against r²SCAN": {"on_each_member's_sign": {"agree": 4, "disagree": 0, "too_close_to_tell": 2}, "on_each_pair's_order": {"agree": 13, "disagree": 0, "too_close_to_tell": 2}, "mean_difference": 0.0117, "mean_absolute_difference_as_percent_of_the_mean_size": 2.3, "mean_absolute_difference_in_changes_between_members_as_percent_of_their_mean_size": 3.0}}}, {"quantity": "C 1s binding energy from the Fermi level, in eV", "methods_and_checks": ["Plane-wave PAW DFT in VASP 6.6.1, as the difference of total energies with and without a core hole, corrected on a surface for the hole's periodic images. Each functional takes the same structure, which r²SCAN+rVV10 in our DFT code relaxed, mostly from a learned potential's proposal. Each element's binding energies are tied to one measured line, so the functionals' agreement on their size shows little, and it's their changes between members that test them. The runs have a frozen core, and on our test molecules r²SCAN's 2p shifts of Al, Si, P and S were on average 6 to 7% larger than all-electron PySCF's, by up to 0.6 eV, and some metals' were off by as large a share or more. A small shift whose initial- and final-state parts nearly cancel can be off by a larger one. A member with unlike atoms of an element gives the sort that its note names. Unless the quantity names an element, that atom can be of another element from one member to the next, as the one that binds comes first. Outside metals each face has its own zero, its vacuum level, so a change of binding energy between faces includes that of their potentials, and spectra wouldn't show it as it stands. Members can differ in their site and coverage, and their own records have the known errors."], "members": [{"member": "bare Cu(111)", "note": "1s of C in aniline, bonded to 2 C and N; its sort is unchecked against measurements", "r²SCAN": 285.81, "RPBE": 285.69, "PBEsol": 285.76}, {"member": "bare Co(0001)", "note": "1s of C in aniline, bonded to H and 2 C, and to Co of the surface; the mean of 3 at 284.47 and 1 at 284.76 in r²SCAN; its sort is unchecked against measurements", "r²SCAN": 284.54, "RPBE": 284.56, "PBEsol": 284.64}, {"member": "bare Ru(0001)", "note": "1s of C in aniline, bonded to H and 2 C, and to Ru of the surface; its sort is unchecked against measurements", "r²SCAN": 284.55, "RPBE": 284.55, "PBEsol": 284.63}, {"member": "Ru(0001), with a quarter layer of O in hcp hollows (2×2)", "note": "1s of C in aniline, bonded to 2 C and N; its sort is unchecked against measurements", "r²SCAN": 285.43, "RPBE": 285.37, "PBEsol": 285.42}, {"member": "bare Mo(110)", "note": "1s of C in aniline, bonded to H and 2 C, and to 2 Mo of the surface; its sort is unchecked against measurements", "r²SCAN": 284.6, "RPBE": 284.62, "PBEsol": 284.73}, {"member": "Mo(110), with half a layer of O in threefold hollows (2×1)", "note": "1s of C in aniline, bonded to 2 C and N; its sort is unchecked against measurements", "r²SCAN": 285.61, "RPBE": 285.53, "PBEsol": 285.61}, {"member": "bare W(110)", "note": "1s of C in aniline, bonded to H and 2 C, and to 2 W of the surface; its sort is unchecked against measurements", "r²SCAN": 284.59, "RPBE": 284.59, "PBEsol": 284.69}, {"member": "bare TiN(100)", "note": "1s of C in aniline, bonded to 2 C and N; its sort is unchecked against measurements", "r²SCAN": 286.18, "RPBE": 286.04, "PBEsol": 286.17}]}, {"quantity": "shift from free aniline's C bonded to N and 2 C, in eV", "methods_and_checks": ["Plane-wave PAW DFT in VASP 6.6.1, as the difference of total energies with and without a core hole, corrected on a surface for the hole's periodic images. Each functional takes the same structure, which r²SCAN+rVV10 in our DFT code relaxed, mostly from a learned potential's proposal. Each element's binding energies are tied to one measured line, so the functionals' agreement on their size shows little, and it's their changes between members that test them. The runs have a frozen core, and on our test molecules r²SCAN's 2p shifts of Al, Si, P and S were on average 6 to 7% larger than all-electron PySCF's, by up to 0.6 eV, and some metals' were off by as large a share or more. A small shift whose initial- and final-state parts nearly cancel can be off by a larger one. A member with unlike atoms of an element gives the sort that its note names. Unless the quantity names an element, that atom can be of another element from one member to the next, as the one that binds comes first. Outside metals each face has its own zero, its vacuum level, so a change of binding energy between faces includes that of their potentials, and spectra wouldn't show it as it stands. Members can differ in their site and coverage, and their own records have the known errors."], "members": [{"member": "bare Cu(111)", "note": "1s of C in aniline, bonded to 2 C and N; counted from free aniline's C bonded to N and 2 C; its sort is unchecked against measurements", "r²SCAN": -0.68, "RPBE": -0.89, "PBEsol": -0.72}, {"member": "bare Co(0001)", "note": "1s of C in aniline, bonded to N and 2 C; counted from free aniline's C bonded to N and 2 C; its sort is unchecked against measurements", "r²SCAN": -0.42, "RPBE": -0.61, "PBEsol": -0.39}, {"member": "bare Ru(0001)", "note": "1s of C in aniline, bonded to N and 2 C; counted from free aniline's C bonded to N and 2 C; its sort is unchecked against measurements", "r²SCAN": -0.38, "RPBE": -0.49, "PBEsol": -0.25}, {"member": "Ru(0001), with a quarter layer of O in hcp hollows (2×2)", "note": "1s of C in aniline, bonded to 2 C and N; counted from free aniline's C bonded to N and 2 C; its sort is unchecked against measurements", "r²SCAN": -0.69, "RPBE": -0.8, "PBEsol": -0.68}, {"member": "bare Mo(110)", "note": "1s of C in aniline, bonded to 2 C and N, and to Mo of the surface; counted from free aniline's C bonded to N and 2 C; its sort is unchecked against measurements", "r²SCAN": -0.87, "RPBE": -0.95, "PBEsol": -0.73}, {"member": "Mo(110), with half a layer of O in threefold hollows (2×1)", "note": "1s of C in aniline, bonded to 2 C and N; counted from free aniline's C bonded to N and 2 C; its sort is unchecked against measurements", "r²SCAN": -0.63, "RPBE": -0.76, "PBEsol": -0.64}, {"member": "bare W(110)", "note": "1s of C in aniline, bonded to 2 C and N, and to W of the surface; counted from free aniline's C bonded to N and 2 C; its sort is unchecked against measurements", "r²SCAN": -0.62, "RPBE": -0.73, "PBEsol": -0.56}, {"member": "bare TiN(100)", "note": "1s of C in aniline, bonded to 2 C and N; counted from free aniline's C bonded to N and 2 C; its sort is unchecked against measurements", "r²SCAN": -2.45, "RPBE": -2.53, "PBEsol": -2.33}, {"member": "hydroxylated α-Al₂O₃(0001), with 15.3 bridging OH per nm²", "note": "1s of C in aniline (which has no bond to the surface), bonded to 2 C and N; counted from free aniline's C bonded to N and 2 C", "r²SCAN": -0.6, "HSE06": -0.61, "PBEsol": -0.63}, {"member": "hydroxylated monoclinic HfO₂(-111), with 2.3 terminal OH and 2.3 bridging OH per nm²", "note": "1s of C in aniline, bonded to 2 C and N; counted from free aniline's C bonded to N and 2 C; its sort is unchecked against measurements", "r²SCAN": -0.25, "HSE06": -0.23, "PBEsol": -0.31}, {"member": "amorphous SiO₂ with 4.1 OH per nm²", "note": "1s of C in aniline (which has no bond to the surface), bonded to 2 C and N; counted from free aniline's C bonded to N and 2 C; its sort is unchecked against measurements", "r²SCAN": -0.11, "HSE06": -0.14, "PBEsol": -0.16}, {"member": "α-cristobalite SiO₂(101) with 4.9 single silanols per nm²", "note": "1s of C in aniline (which has no bond to the surface), bonded to 2 C and N; counted from free aniline's C bonded to N and 2 C; its sort is unchecked against measurements", "r²SCAN": 0.2, "HSE06": 0.2, "PBEsol": 0.17}, {"member": "amorphous SiO₂ with 4.1 Si–CH₃ per nm²", "note": "1s of C in aniline (which has no bond to the surface), bonded to N and 2 C; counted from free aniline's C bonded to N and 2 C; its sort is unchecked against measurements", "r²SCAN": -1.24, "HSE06": -1.25, "PBEsol": -1.3}, {"member": "α-cristobalite SiO₂(101) with 2.4 OSiMe₃ and 2.4 OH per nm²", "note": "1s of C in aniline (which has no bond to the surface), bonded to 2 C and N; counted from free aniline's C bonded to N and 2 C; its sort is unchecked against measurements", "r²SCAN": -0.95, "HSE06": -0.96, "PBEsol": -0.99}], "agreement": {"margin": 0.1, "all methods": {"on_each_member's_sign": {"agree": 14, "disagree": 0}, "on_each_pair's_order": {"agree": 71, "disagree": 0, "too_close_to_tell": 20}}, "PBEsol against r²SCAN": {"on_each_member's_sign": {"agree": 14, "disagree": 0}, "on_each_pair's_order": {"agree": 72, "disagree": 0, "too_close_to_tell": 19}, "mean_difference": 0.0121, "mean_absolute_difference_as_percent_of_the_mean_size": 8.0, "mean_absolute_difference_in_changes_between_members_as_percent_of_their_mean_size": 12.7}, "RPBE against r²SCAN": {"on_each_member's_sign": {"agree": 8, "disagree": 0}, "on_each_pair's_order": {"agree": 20, "disagree": 0, "too_close_to_tell": 8}, "mean_difference": -0.127, "mean_absolute_difference_as_percent_of_the_mean_size": 15.1, "mean_absolute_difference_in_changes_between_members_as_percent_of_their_mean_size": 8.9}, "HSE06 against r²SCAN": {"on_each_member's_sign": {"agree": 6, "disagree": 0}, "on_each_pair's_order": {"agree": 14, "disagree": 0, "too_close_to_tell": 1}, "mean_difference": -0.00667, "mean_absolute_difference_as_percent_of_the_mean_size": 2.4, "mean_absolute_difference_in_changes_between_members_as_percent_of_their_mean_size": 2.8}}}, {"quantity": "shift from free aniline's C bonded to H and 2 C, in eV", "methods_and_checks": ["Plane-wave PAW DFT in VASP 6.6.1, as the difference of total energies with and without a core hole, corrected on a surface for the hole's periodic images. Each functional takes the same structure, which r²SCAN+rVV10 in our DFT code relaxed, mostly from a learned potential's proposal. Each element's binding energies are tied to one measured line, so the functionals' agreement on their size shows little, and it's their changes between members that test them. The runs have a frozen core, and on our test molecules r²SCAN's 2p shifts of Al, Si, P and S were on average 6 to 7% larger than all-electron PySCF's, by up to 0.6 eV, and some metals' were off by as large a share or more. A small shift whose initial- and final-state parts nearly cancel can be off by a larger one. A member with unlike atoms of an element gives the sort that its note names. Unless the quantity names an element, that atom can be of another element from one member to the next, as the one that binds comes first. Outside metals each face has its own zero, its vacuum level, so a change of binding energy between faces includes that of their potentials, and spectra wouldn't show it as it stands. Members can differ in their site and coverage, and their own records have the known errors."], "members": [{"member": "bare Cu(111)", "note": "1s of C in aniline, bonded to H and 2 C; counted from free aniline's C bonded to H and 2 C (the one at 289.86 eV in r²SCAN, 1.39 and 1.40 Å from its heavy neighbours); its sort is unchecked against measurements. Of its like atoms that share a line, only the one with the hole gives the shift. They differ in the gas, so a step to another member can include a change of atom.", "r²SCAN": -0.4, "RPBE": -0.62, "PBEsol": -0.46}, {"member": "bare Co(0001)", "note": "1s of C in aniline, bonded to H and 2 C, and to Co of the surface; the mean of 3 at -0.38 and 1 at -0.30 in r²SCAN; counted from free aniline's C bonded to H and 2 C (the one at 289.86 eV in r²SCAN, 1.39 and 1.40 Å from its heavy neighbours) and free aniline's C bonded to H and 2 C (the one at 290.07 eV in r²SCAN, 1.39 and 1.39 Å from its heavy neighbours); its sort is unchecked against measurements. Of its like atoms that share a line, only the one with the hole gives the shift. They differ in the gas, so a step to another member can include a change of atom.", "r²SCAN": -0.36, "RPBE": -0.48, "PBEsol": -0.26}, {"member": "bare Ru(0001)", "note": "1s of C in aniline, bonded to H and 2 C, and to Ru of the surface; counted from free aniline's C bonded to H and 2 C (the one at 289.86 eV in r²SCAN, 1.39 and 1.40 Å from its heavy neighbours); its sort is unchecked against measurements. Of its like atoms that share a line, only the one with the hole gives the shift. They differ in the gas, so a step to another member can include a change of atom.", "r²SCAN": -0.26, "RPBE": -0.36, "PBEsol": -0.15}, {"member": "Ru(0001), with a quarter layer of O in hcp hollows (2×2)", "note": "1s of C in aniline, bonded to H and 2 C; counted from free aniline's C bonded to H and 2 C (the one at 290.08 eV in r²SCAN, 1.39 and 1.39 Å from its heavy neighbours); its sort is unchecked against measurements. Of its like atoms that share a line, only the one with the hole gives the shift. They differ in the gas, so a step to another member can include a change of atom.", "r²SCAN": -0.53, "RPBE": -0.63, "PBEsol": -0.52}, {"member": "bare Mo(110)", "note": "1s of C in aniline, bonded to H and 2 C, and to 2 Mo of the surface; counted from free aniline's C bonded to H and 2 C (the one at 290.07 eV in r²SCAN, 1.39 and 1.39 Å from its heavy neighbours); its sort is unchecked against measurements", "r²SCAN": -0.84, "RPBE": -0.9, "PBEsol": -0.67}, {"member": "Mo(110), with half a layer of O in threefold hollows (2×1)", "note": "1s of C in aniline, bonded to H and 2 C; counted from free aniline's C bonded to H and 2 C (the one at 290.07 eV in r²SCAN, 1.39 and 1.39 Å from its heavy neighbours); its sort is unchecked against measurements. Of its like atoms that share a line, only the one with the hole gives the shift. They differ in the gas, so a step to another member can include a change of atom.", "r²SCAN": -0.55, "RPBE": -0.67, "PBEsol": -0.56}, {"member": "bare W(110)", "note": "1s of C in aniline, bonded to H and 2 C, and to 2 W of the surface; counted from free aniline's C bonded to H and 2 C (the mean of 2 such atoms, at 290.08 eV in r²SCAN); its sort is unchecked against measurements", "r²SCAN": -0.57, "RPBE": -0.69, "PBEsol": -0.53}, {"member": "bare TiN(100)", "note": "1s of C in aniline, bonded to H and 2 C; counted from free aniline's C bonded to H and 2 C (the one at 289.86 eV in r²SCAN, 1.39 and 1.40 Å from its heavy neighbours); its sort is unchecked against measurements. Of its like atoms that share a line, only the one with the hole gives the shift. They differ in the gas, so a step to another member can include a change of atom.", "r²SCAN": -1.96, "RPBE": -2.06, "PBEsol": -1.88}, {"member": "hydroxylated α-Al₂O₃(0001), with 15.3 bridging OH per nm²", "note": "1s of C in aniline (which has no bond to the surface), bonded to H and 2 C; counted from free aniline's C bonded to H and 2 C (the one at 289.86 eV in r²SCAN, 1.39 and 1.40 Å from its heavy neighbours). Of its like atoms that share a line, only the one with the hole gives the shift. They differ in the gas, so a step to another member can include a change of atom.", "r²SCAN": -0.49, "HSE06": -0.49, "PBEsol": -0.53}, {"member": "hydroxylated monoclinic HfO₂(-111), with 2.3 terminal OH and 2.3 bridging OH per nm²", "note": "1s of C in aniline, bonded to H and 2 C; counted from free aniline's C bonded to H and 2 C (the one at 289.86 eV in r²SCAN, 1.39 and 1.40 Å from its heavy neighbours); its sort is unchecked against measurements. Of its like atoms that share a line, only the one with the hole gives the shift. They differ in the gas, so a step to another member can include a change of atom.", "r²SCAN": 0.0, "HSE06": 0.03, "PBEsol": -0.09}, {"member": "amorphous SiO₂ with 4.1 OH per nm²", "note": "1s of C in aniline (which has no bond to the surface), bonded to H and 2 C; counted from free aniline's C bonded to H and 2 C (the one at 290.07 eV in r²SCAN, 1.39 and 1.39 Å from its heavy neighbours); its sort is unchecked against measurements. Of its like atoms that share a line, only the one with the hole gives the shift. They differ in the gas, so a step to another member can include a change of atom.", "r²SCAN": -0.1, "HSE06": -0.11, "PBEsol": -0.15}, {"member": "α-cristobalite SiO₂(101) with 4.9 single silanols per nm²", "note": "1s of C in aniline (which has no bond to the surface), bonded to H and 2 C; counted from free aniline's C bonded to H and 2 C (the one at 290.07 eV in r²SCAN, 1.39 and 1.39 Å from its heavy neighbours); its sort is unchecked against measurements. Of its like atoms that share a line, only the one with the hole gives the shift. They differ in the gas, so a step to another member can include a change of atom.", "r²SCAN": 0.15, "HSE06": 0.14, "PBEsol": 0.11}, {"member": "amorphous SiO₂ with 4.1 Si–CH₃ per nm²", "note": "1s of C in aniline (which has no bond to the surface), bonded to H and 2 C; counted from free aniline's C bonded to H and 2 C (the one at 289.86 eV in r²SCAN, 1.39 and 1.40 Å from its heavy neighbours); its sort is unchecked against measurements. Of its like atoms that share a line, only the one with the hole gives the shift. They differ in the gas, so a step to another member can include a change of atom.", "r²SCAN": -1.15, "HSE06": -1.17, "PBEsol": -1.21}, {"member": "α-cristobalite SiO₂(101) with 2.4 OSiMe₃ and 2.4 OH per nm²", "note": "1s of C in aniline (which has no bond to the surface), bonded to H and 2 C; counted from free aniline's C bonded to H and 2 C (the one at 289.86 eV in r²SCAN, 1.39 and 1.40 Å from its heavy neighbours); its sort is unchecked against measurements. Of its like atoms that share a line, only the one with the hole gives the shift. They differ in the gas, so a step to another member can include a change of atom.", "r²SCAN": -0.76, "HSE06": -0.75, "PBEsol": -0.8}], "agreement": {"margin": 0.1, "all methods": {"on_each_member's_sign": {"agree": 12, "disagree": 0, "too_close_to_tell": 2}, "on_each_pair's_order": {"agree": 75, "disagree": 0, "too_close_to_tell": 16}}, "PBEsol against r²SCAN": {"on_each_member's_sign": {"agree": 12, "disagree": 0, "too_close_to_tell": 2}, "on_each_pair's_order": {"agree": 75, "disagree": 0, "too_close_to_tell": 16}, "mean_difference": 0.00857, "mean_absolute_difference_as_percent_of_the_mean_size": 11.1, "mean_absolute_difference_in_changes_between_members_as_percent_of_their_mean_size": 15.8}, "RPBE against r²SCAN": {"on_each_member's_sign": {"agree": 8, "disagree": 0}, "on_each_pair's_order": {"agree": 20, "disagree": 0, "too_close_to_tell": 8}, "mean_difference": -0.118, "mean_absolute_difference_as_percent_of_the_mean_size": 17.2, "mean_absolute_difference_in_changes_between_members_as_percent_of_their_mean_size": 8.8}, "HSE06 against r²SCAN": {"on_each_member's_sign": {"agree": 4, "disagree": 0, "too_close_to_tell": 2}, "on_each_pair's_order": {"agree": 14, "disagree": 0, "too_close_to_tell": 1}, "mean_difference": 0.0, "mean_absolute_difference_as_percent_of_the_mean_size": 3.0, "mean_absolute_difference_in_changes_between_members_as_percent_of_their_mean_size": 3.5}}}, {"quantity": "shift from the substrate's own line, of a surface atom that the species has changed, in eV", "methods_and_checks": ["Plane-wave PAW DFT in VASP 6.6.1, as the difference of total energies with and without a core hole, corrected on a surface for the hole's periodic images. Each functional takes the same structure, which r²SCAN+rVV10 in our DFT code relaxed, mostly from a learned potential's proposal. Each element's binding energies are tied to one measured line, so the functionals' agreement on their size shows little, and it's their changes between members that test them. The runs have a frozen core, and on our test molecules r²SCAN's 2p shifts of Al, Si, P and S were on average 6 to 7% larger than all-electron PySCF's, by up to 0.6 eV, and some metals' were off by as large a share or more. A small shift whose initial- and final-state parts nearly cancel can be off by a larger one. A member with unlike atoms of an element gives the sort that its note names. Unless the quantity names an element, that atom can be of another element from one member to the next, as the one that binds comes first. Outside metals each face has its own zero, its vacuum level, so a change of binding energy between faces includes that of their potentials, and spectra wouldn't show it as it stands. Members can differ in their site and coverage, and their own records have the known errors."], "members": [{"member": "bare Cu(111)", "note": "2p3/2 of surface Cu bonded to 9 Cu, and to N of the species; its sort is unchecked against measurements", "r²SCAN": -0.26, "RPBE": -0.26, "PBEsol": -0.26}, {"member": "bare Co(0001)", "note": "2p3/2 of surface Co bonded to 9 Co, and to C of the species; its own record has a doubt; its sort is unchecked against measurements", "r²SCAN": -0.07, "RPBE": -0.13, "PBEsol": -0.14}, {"member": "bare Ru(0001)", "note": "3d5/2 of surface Ru bonded to 9 Ru, and to C of the species; its sort is unchecked against measurements", "r²SCAN": -0.27, "RPBE": -0.24, "PBEsol": -0.23}, {"member": "Ru(0001), with a quarter layer of O in hcp hollows (2×2)", "note": "3d5/2 of surface Ru bonded to 9 Ru, and to N of the species; its sort is unchecked against measurements", "r²SCAN": -0.31, "RPBE": -0.29, "PBEsol": -0.26}, {"member": "bare Mo(110)", "note": "3d5/2 of surface Mo bonded to 10 Mo, and to 3 C of the species; its sort is unchecked against measurements", "r²SCAN": -0.15, "RPBE": -0.16, "PBEsol": -0.16}, {"member": "Mo(110), with half a layer of O in threefold hollows (2×1)", "note": "3d5/2 of surface Mo bonded to O and 10 Mo, and to N of the species; its sort is unchecked against measurements", "r²SCAN": 0.22, "RPBE": 0.17, "PBEsol": 0.18}, {"member": "bare W(110)", "note": "4f7/2 of surface W bonded to 10 W, and to 3 C of the species; its sort is unchecked against measurements", "r²SCAN": -0.19, "RPBE": -0.18, "PBEsol": -0.17}, {"member": "bare TiN(100)", "note": "2p3/2 of surface Ti bonded to 5 N, and to N of the species; its sort is unchecked against measurements", "r²SCAN": 0.1, "RPBE": 0.07, "PBEsol": 0.07}, {"member": "hydroxylated monoclinic HfO₂(-111), with 2.3 terminal OH and 2.3 bridging OH per nm²", "note": "4f7/2 of surface Hf bonded to 6 O, and to N of the species; its sort is unchecked against measurements", "r²SCAN": -0.29, "HSE06": -0.3, "PBEsol": -0.28}], "agreement": {"margin": 0.1, "all methods": {"on_each_member's_sign": {"agree": 7, "disagree": 0, "too_close_to_tell": 2}, "on_each_pair's_order": {"agree": 18, "disagree": 0, "too_close_to_tell": 18}}, "PBEsol against r²SCAN": {"on_each_member's_sign": {"agree": 7, "disagree": 0, "too_close_to_tell": 2}, "on_each_pair's_order": {"agree": 19, "disagree": 0, "too_close_to_tell": 17}, "mean_difference": -0.00333, "mean_absolute_difference_as_percent_of_the_mean_size": 14.5, "mean_absolute_difference_in_changes_between_members_as_percent_of_their_mean_size": 22.1}, "RPBE against r²SCAN": {"on_each_member's_sign": {"agree": 6, "disagree": 0, "too_close_to_tell": 2}, "on_each_pair's_order": {"agree": 17, "disagree": 0, "too_close_to_tell": 11}, "mean_difference": -0.0112, "mean_absolute_difference_as_percent_of_the_mean_size": 13.4, "mean_absolute_difference_in_changes_between_members_as_percent_of_their_mean_size": 18.0}}}, {"quantity": "N 1s binding energy from the clean face's vacuum level, in eV", "methods_and_checks": ["Plane-wave PAW DFT in VASP 6.6.1, as the difference of total energies with and without a core hole, corrected on a surface for the hole's periodic images. Each functional takes the same structure, which r²SCAN+rVV10 in our DFT code relaxed, mostly from a learned potential's proposal. Each element's binding energies are tied to one measured line, so the functionals' agreement on their size shows little, and it's their changes between members that test them. The runs have a frozen core, and on our test molecules r²SCAN's 2p shifts of Al, Si, P and S were on average 6 to 7% larger than all-electron PySCF's, by up to 0.6 eV, and some metals' were off by as large a share or more. A small shift whose initial- and final-state parts nearly cancel can be off by a larger one. A member with unlike atoms of an element gives the sort that its note names. Unless the quantity names an element, that atom can be of another element from one member to the next, as the one that binds comes first. Outside metals each face has its own zero, its vacuum level, so a change of binding energy between faces includes that of their potentials, and spectra wouldn't show it as it stands. Members can differ in their site and coverage, and their own records have the known errors."], "members": [{"member": "hydroxylated α-Al₂O₃(0001), with 15.3 bridging OH per nm²", "note": "1s of N in aniline (which has no bond to the surface), bonded to 2 H and C", "r²SCAN": 404.77, "HSE06": 404.77, "PBEsol": 404.78}, {"member": "hydroxylated monoclinic HfO₂(-111), with 2.3 terminal OH and 2.3 bridging OH per nm²", "note": "1s of N in aniline, bonded to 2 H and C, and to Hf of the surface; its sort is unchecked against measurements", "r²SCAN": 404.83, "HSE06": 404.88, "PBEsol": 404.79}, {"member": "amorphous SiO₂ with 4.1 OH per nm²", "note": "1s of N in aniline (which has no bond to the surface), bonded to 2 H and C; its sort is unchecked against measurements", "r²SCAN": 405.3, "HSE06": 405.3, "PBEsol": 405.28}, {"member": "α-cristobalite SiO₂(101) with 4.9 single silanols per nm²", "note": "1s of N in aniline (which has no bond to the surface), bonded to 2 H and C; its sort is unchecked against measurements", "r²SCAN": 405.3, "HSE06": 405.3, "PBEsol": 405.3}, {"member": "amorphous SiO₂ with 4.1 Si–CH₃ per nm²", "note": "1s of N in aniline (which has no bond to the surface), bonded to 2 H and C; its sort is unchecked against measurements", "r²SCAN": 403.64, "HSE06": 403.63, "PBEsol": 403.6}, {"member": "α-cristobalite SiO₂(101) with 2.4 OSiMe₃ and 2.4 OH per nm²", "note": "1s of N in aniline (which has no bond to the surface), bonded to 2 H and C; its sort is unchecked against measurements", "r²SCAN": 403.94, "HSE06": 403.94, "PBEsol": 403.92}], "agreement": {"margin": 0.1, "all methods": {"on_each_member's_sign": {"agree": 6, "disagree": 0}, "on_each_pair's_order": {"agree": 13, "disagree": 0, "too_close_to_tell": 2}}, "HSE06 against r²SCAN": {"on_each_member's_sign": {"agree": 6, "disagree": 0}, "on_each_pair's_order": {"agree": 13, "disagree": 0, "too_close_to_tell": 2}, "mean_difference": 0.00667, "mean_absolute_difference_as_percent_of_the_mean_size": 0.0, "mean_absolute_difference_in_changes_between_members_as_percent_of_their_mean_size": 2.4}, "PBEsol against r²SCAN": {"on_each_member's_sign": {"agree": 6, "disagree": 0}, "on_each_pair's_order": {"agree": 13, "disagree": 0, "too_close_to_tell": 2}, "mean_difference": -0.0183, "mean_absolute_difference_as_percent_of_the_mean_size": 0.0, "mean_absolute_difference_in_changes_between_members_as_percent_of_their_mean_size": 3.0}}}, {"quantity": "C 1s binding energy from the clean face's vacuum level, in eV", "methods_and_checks": ["Plane-wave PAW DFT in VASP 6.6.1, as the difference of total energies with and without a core hole, corrected on a surface for the hole's periodic images. Each functional takes the same structure, which r²SCAN+rVV10 in our DFT code relaxed, mostly from a learned potential's proposal. Each element's binding energies are tied to one measured line, so the functionals' agreement on their size shows little, and it's their changes between members that test them. The runs have a frozen core, and on our test molecules r²SCAN's 2p shifts of Al, Si, P and S were on average 6 to 7% larger than all-electron PySCF's, by up to 0.6 eV, and some metals' were off by as large a share or more. A small shift whose initial- and final-state parts nearly cancel can be off by a larger one. A member with unlike atoms of an element gives the sort that its note names. Unless the quantity names an element, that atom can be of another element from one member to the next, as the one that binds comes first. Outside metals each face has its own zero, its vacuum level, so a change of binding energy between faces includes that of their potentials, and spectra wouldn't show it as it stands. Members can differ in their site and coverage, and their own records have the known errors."], "members": [{"member": "hydroxylated α-Al₂O₃(0001), with 15.3 bridging OH per nm²", "note": "1s of C in aniline (which has no bond to the surface), bonded to 2 C and N", "r²SCAN": 290.74, "HSE06": 290.8, "PBEsol": 290.77}, {"member": "hydroxylated monoclinic HfO₂(-111), with 2.3 terminal OH and 2.3 bridging OH per nm²", "note": "1s of C in aniline, bonded to 2 C and N; its sort is unchecked against measurements", "r²SCAN": 291.09, "HSE06": 291.18, "PBEsol": 291.09}, {"member": "amorphous SiO₂ with 4.1 OH per nm²", "note": "1s of C in aniline (which has no bond to the surface), bonded to 2 C and N; its sort is unchecked against measurements", "r²SCAN": 291.22, "HSE06": 291.27, "PBEsol": 291.24}, {"member": "α-cristobalite SiO₂(101) with 4.9 single silanols per nm²", "note": "1s of C in aniline (which has no bond to the surface), bonded to 2 C and N; its sort is unchecked against measurements", "r²SCAN": 291.54, "HSE06": 291.61, "PBEsol": 291.57}, {"member": "amorphous SiO₂ with 4.1 Si–CH₃ per nm²", "note": "1s of C in aniline (which has no bond to the surface), bonded to N and 2 C; its sort is unchecked against measurements", "r²SCAN": 290.1, "HSE06": 290.16, "PBEsol": 290.1}, {"member": "α-cristobalite SiO₂(101) with 2.4 OSiMe₃ and 2.4 OH per nm²", "note": "1s of C in aniline (which has no bond to the surface), bonded to 2 C and N; its sort is unchecked against measurements", "r²SCAN": 290.38, "HSE06": 290.44, "PBEsol": 290.41}], "agreement": {"margin": 0.1, "all methods": {"on_each_member's_sign": {"agree": 6, "disagree": 0}, "on_each_pair's_order": {"agree": 14, "disagree": 0, "too_close_to_tell": 1}}, "HSE06 against r²SCAN": {"on_each_member's_sign": {"agree": 6, "disagree": 0}, "on_each_pair's_order": {"agree": 14, "disagree": 0, "too_close_to_tell": 1}, "mean_difference": 0.065, "mean_absolute_difference_as_percent_of_the_mean_size": 0.0, "mean_absolute_difference_in_changes_between_members_as_percent_of_their_mean_size": 2.3}, "PBEsol against r²SCAN": {"on_each_member's_sign": {"agree": 6, "disagree": 0}, "on_each_pair's_order": {"agree": 15, "disagree": 0}, "mean_difference": 0.0183, "mean_absolute_difference_as_percent_of_the_mean_size": 0.0, "mean_absolute_difference_in_changes_between_members_as_percent_of_their_mean_size": 2.5}}}]}